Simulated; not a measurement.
{"material": "amorphous Si₇₄Al₂₆ oxynitride with 8% N", "family": "silicate glasses and oxynitrides", "design": {"base": "Si", "second": "Al", "second_percent": 26, "third": null, "third_percent": 0, "fourth": null, "fourth_percent": 0, "nitrogen": 8}, "nominal_atomic_percent": {"Al": 9.29, "N": 5.14, "O": 59.12, "Si": 26.45}, "method": "One cell of this glass, which learned potentials quenched from the melt and DFT then relaxed. One cell's values scatter about the glass's. Springs kept the hot anions from pairing. So fast a quench leaves more disorder than a real glass has, and the composition may really crystallise or unmix. VASP then calculated the cells in r²SCAN+rVV10 at one k-point, without spin. A learned potential proposes how the ions follow a strain or a field, and directions in which it slides are pinned. That can leave one cell's modulus a fifth too high. The moduli are Voigt's averages, an upper bound. Neighbours are counted within 1.32 times the cation's usual distance to its three nearest anions, and their means are over the cations. The mean bond length averages each kind of bond's median. The formation energy is from the elements' crystals and molecules, with no correction. The electrons' responses are plain r²SCAN's. The spectrum is of independent electrons on a finer mesh, with the empty bands raised by HSE06's shift. Tauc's line is fitted where α is 30,000 to 200,000 per cm, and no gap is given where it ends well below the cells' lowest transitions. The index is at 633 nm, from ε∞ in a finite field, with that spectrum's dispersion.", "check_against_measurements": {"summary": "Against measurements on dense films and bulk glasses of oxides and oxynitrides, this method's mean error, and its root-mean-square error in a change, were: density 1% low and 5% (45 cases); Young's modulus 18% low and 21% (29 cases); index 1% high and 3% (34 cases); dielectric constant κ 3% low and 37% (76 cases); Tauc gap 13% low and 23% (31 cases, and 1 with no value). Over amorphous materials of all sorts, they were 1% high and 2% for 50 bond lengths, and 1% high and 13% for 53 coordination numbers. No formation energy or thermal conductivity was compared.", "properties": {"density": {"bar": "met", "least_change_taken_as_resolved": "12%"}, "Young's modulus": {"bar": "missed, with an error in a change of 21% (23% among films), against a bar of 11% and 64% for predicting no change", "least_change_taken_as_resolved": "26%"}, "refractive index": {"bar": "missed, with an error in a change of 4.1% among films, against a bar of 3.5% and 19% for predicting no change", "least_change_taken_as_resolved": "7%"}, "dielectric constant κ": {"bar": "missed, with an error in a change of 37% (45% among films), against a bar of 15% and 90% for predicting no change", "least_change_taken_as_resolved": "57%"}, "Tauc gap": {"bar": "missed, with an error in a change of 23%, against a bar of 9% and 39% for predicting no change", "least_change_taken_as_resolved": "26%"}, "mean bond length": {"bar": "missed, with an error in a change of 2.7% among films, against a bar of 2% and 22% for predicting no change", "least_change_taken_as_resolved": "4%"}, "mean coordination number": {"bar": "missed, with an error in a change of 13% (15% among films), against a bar of 10% and 69% for predicting no change", "least_change_taken_as_resolved": "17%"}}}, "atoms_in_the_cell": {"Al": 9, "N": 5, "O": 58, "Si": 26}, "density_g_per_cm3": 2.475, "youngs_modulus_gpa": 83.058, "mean_coordination": 4.057, "mean_bond_length_angstrom": 1.675, "formation_energy_ev_per_atom": -2.819, "bulk_modulus_gpa": 51.032, "shear_modulus_gpa": 33.798, "failures": [], "structure_from_the_learned_potential": {"cubic_cell_side_angstrom": 11.004, "positions_angstrom": {"Al": [[8.839, 10.552, 3.507], [10.075, 6.73, 4.071], [10.763, 5.659, 7.261], [6.633, 0.076, 4.87], [4.899, 6.808, 9.707], [10.358, 0.166, 8.999], [2.577, 7.047, 0.067], [5.074, 2.804, 2.758], [1.139, 2.355, 9.616]], "N": [[6.485, 10.814, 6.671], [0.209, 9.436, 0.521], [3.127, 10.19, 10.864], [3.278, 7.706, 9.586], [4.209, 6.893, 3.123]], "O": [[8.011, 8.599, 6.6], [5.189, 3.381, 9.056], [1.594, 0.515, 1.65], [1.609, 5.496, 6.738], [2.818, 2.344, 9.494], [8.384, 8.896, 0.263], [10.264, 1.71, 5.799], [9.277, 10.722, 1.916], [4.239, 0.598, 1.81], [5.148, 4.425, 2.138], [5.224, 5.823, 8.341], [0.786, 6.639, 0.183], [5.005, 1.208, 10.423], [10.818, 1.894, 8.39], [10.15, 5.145, 3.415], [7.962, 1.045, 4.07], [3.15, 9.234, 3.82], [9.147, 2.9, 2.388], [10.53, 5.901, 9.008], [10.877, 9.514, 8.605], [0.74, 10.705, 6.521], [2.663, 0.653, 4.072], [5.876, 7.875, 5.172], [10.846, 6.691, 5.763], [10.025, 4.844, 0.727], [10.111, 4.099, 6.941], [0.841, 3.974, 10.17], [8.426, 7.159, 4.422], [1.567, 7.191, 4.15], [5.579, 5.363, 4.838], [3.14, 2.647, 2.548], [0.813, 0.682, 10.205], [4.467, 1.218, 7.811], [4.794, 9.728, 8.595], [9.174, 10.894, 7.288], [5.144, 10.988, 4.09], [6.302, 7.624, 10.231], [3.446, 6.85, 5.687], [1.548, 8.173, 6.838], [7.491, 9.61, 4.199], [6.359, 3.873, 6.752], [3.798, 10.301, 6.192], [0.67, 3.382, 2.393], [1.454, 2.905, 6.76], [4.083, 6.159, 0.412], [6.6, 2.202, 2.235], [9.29, 0.151, 10.329], [2.11, 7.925, 1.695], [5.903, 9.969, 0.292], [10.491, 7.67, 2.547], [10.026, 10.26, 4.695], [7.574, 3.627, 4.368], [5.145, 2.802, 4.518], [7.44, 9.694, 8.988], [3.813, 4.075, 6.863], [2.261, 4.117, 4.576], [2.331, 10.093, 8.402], [2.574, 5.126, 2.123]], "Si": [[1.718, 6.952, 5.801], [6.985, 9.044, 10.426], [5.171, 4.345, 7.764], [2.829, 1.009, 2.516], [10.947, 5.269, 10.438], [4.337, 2.027, 9.204], [7.823, 2.498, 3.213], [10.28, 0.1, 5.997], [2.781, 7.804, 3.244], [7.742, 9.968, 7.445], [3.384, 9.345, 9.348], [10.198, 4.12, 2.216], [1.093, 9.516, 7.575], [6.165, 3.89, 5.142], [1.478, 10.643, 0.267], [3.721, 10.528, 4.612], [10.843, 2.701, 6.93], [9.499, 10.074, 0.483], [4.156, 5.619, 1.974], [2.067, 3.869, 2.989], [4.791, 6.738, 4.776], [0.416, 7.954, 1.322], [7.472, 8.207, 5.103], [4.622, 10.955, 0.344], [2.374, 4.102, 6.211], [4.905, 10.76, 7.317]]}}, "structure_relaxed_by_dft": {"cubic_cell_side_angstrom": 10.977, "positions_angstrom": {"Al": [[8.827, 10.509, 3.509], [10.058, 6.717, 4.053], [10.707, 5.666, 7.239], [6.612, 0.067, 4.855], [4.89, 6.784, 9.688], [10.322, 0.178, 8.975], [2.57, 7.005, 0.06], [5.066, 2.757, 2.724], [1.131, 2.356, 9.586]], "N": [[6.469, 10.777, 6.659], [0.214, 9.422, 0.511], [3.13, 10.168, 10.857], [3.267, 7.678, 9.556], [4.21, 6.882, 3.107]], "O": [[8.004, 8.566, 6.598], [5.179, 3.387, 9.041], [1.589, 0.516, 1.66], [1.59, 5.49, 6.729], [2.812, 2.347, 9.496], [8.38, 8.87, 0.281], [10.228, 1.713, 5.763], [9.262, 10.711, 1.922], [4.239, 0.644, 1.815], [5.14, 4.391, 2.136], [5.231, 5.826, 8.3], [0.772, 6.624, 0.173], [5.008, 1.203, 10.394], [10.783, 1.891, 8.361], [10.155, 5.127, 3.412], [7.946, 1.029, 4.07], [3.102, 9.218, 3.801], [9.139, 2.876, 2.379], [10.458, 5.91, 8.979], [10.837, 9.494, 8.58], [0.753, 10.713, 6.518], [2.657, 0.667, 4.087], [5.864, 7.845, 5.178], [10.81, 6.694, 5.747], [9.985, 4.833, 0.723], [10.074, 4.102, 6.914], [0.83, 3.982, 10.114], [8.405, 7.119, 4.412], [1.553, 7.154, 4.124], [5.548, 5.33, 4.827], [3.129, 2.652, 2.553], [0.805, 0.692, 10.185], [4.447, 1.226, 7.788], [4.791, 9.712, 8.591], [9.152, 10.874, 7.271], [5.128, 10.914, 4.073], [6.293, 7.594, 10.227], [3.429, 6.837, 5.666], [1.549, 8.178, 6.804], [7.482, 9.575, 4.203], [6.349, 3.843, 6.73], [3.785, 10.257, 6.189], [0.676, 3.366, 2.365], [1.445, 2.897, 6.737], [4.089, 6.126, 0.397], [6.598, 2.16, 2.211], [9.259, 0.171, 10.311], [2.105, 7.892, 1.673], [5.908, 9.947, 0.314], [10.455, 7.656, 2.534], [10.012, 10.211, 4.697], [7.557, 3.614, 4.337], [5.142, 2.757, 4.491], [7.438, 9.663, 8.98], [3.802, 4.072, 6.848], [2.257, 4.133, 4.562], [2.32, 10.077, 8.407], [2.571, 5.127, 2.105]], "Si": [[1.701, 6.942, 5.782], [6.979, 9.014, 10.417], [5.167, 4.341, 7.741], [2.816, 1.02, 2.528], [10.891, 5.265, 10.4], [4.328, 2.03, 9.186], [7.815, 2.471, 3.197], [10.259, 0.107, 5.984], [2.768, 7.778, 3.225], [7.728, 9.94, 7.436], [3.38, 9.314, 9.336], [10.175, 4.106, 2.207], [1.093, 9.508, 7.561], [6.148, 3.861, 5.118], [1.481, 10.625, 0.269], [3.698, 10.489, 4.611], [10.803, 2.702, 6.903], [9.483, 10.065, 0.487], [4.166, 5.6, 1.961], [2.059, 3.875, 2.976], [4.778, 6.717, 4.762], [0.407, 7.936, 1.306], [7.46, 8.17, 5.103], [4.623, 10.933, 0.358], [2.362, 4.101, 6.198], [4.892, 10.735, 7.307]]}}, "run_times": ["melt and quench on the learned potential PET-MAD-S 1.6, 6 runs (98 atoms): 7,065 to 7,682 s each on 4 vCPUs (AMD EPYC).", "r²SCAN+rVV10 relaxation in VASP, 6 runs (98 atoms): 190 to 440 s each on 16 vCPUs (AMD EPYC, Intel Xeon).", "r²SCAN response to a field in VASP, 4 runs (98 atoms): 832 to 1,515 s each on 16 vCPUs (AMD EPYC).", "r²SCAN response to a field in VASP (again, by damped steps, as the Born charges had missed their sum rule) (98 atoms): 1,743 s on 16 vCPUs (AMD EPYC).", "r²SCAN+rVV10 force constants in VASP, 4 runs (98 atoms): 548 to 712 s each on 16 vCPUs (AMD EPYC, Intel Xeon).", "r²SCAN+rVV10 elastic constants in VASP, 6 runs (98 atoms): 589 to 981 s each on 16 vCPUs (AMD EPYC, Intel Xeon).", "HSE06 levels in VASP, 4 runs (98 atoms): 101 to 176 s each on 16 vCPUs (AMD EPYC, Intel Xeon).", "r²SCAN optical spectrum in VASP, 4 runs (98 atoms): 316 to 540 s each on 16 vCPUs (AMD EPYC, Intel Xeon)."]}